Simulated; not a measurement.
{"formula": "PtSn5", "space_group": "I4/mcm", "property": "Bader charges", "method": {"name": "r²SCAN, with Bader's analysis of the density", "program": "our DFT code", "known_error": "In our tests on over 100 crystals, our DFT code's and VASP's mean charges of an element differed by 0.01 e in the median, and by about 0.3 e at most, in perchlorates, where our DFT code's match a calculation with all the electrons."}, "notes": ["Sites are numbered by element in the order of the structure's list, and are given only where an element's atoms differ by 0.05 e or more.", "A Bader charge is not an oxidation state: in a salt it's usually smaller, and in an alloy it also counts how the atoms share the space.", "Our own script averages the atoms' charges, and gives any maximum of the density on a bond between two like atoms of a non-metal or metalloid to those atoms.", "Electrons between the atoms, as in an electride, count as an atom's unless the density has a maximum there.", "The values leave out spin–orbit coupling.", "The remaining notes are on the crystal's structure and ground state.", "r²SCAN puts grey tin, the reference for Sn, about 0.1 eV per atom too far below white tin, the metal (against the real difference in Mehl et al., arXiv:2010.07168). So a metal's formation energy can be about 0.1 eV too high for each Sn atom, as our fit to measured intermetallics also finds, with a wide scatter. That changes its energy above the hull only where elemental Sn is a competing phase."], "structure": {"cell": {"a": 6.507, "c": 14.497}, "sites": [["Pt", "4a", 0, 0, 0.25], ["Sn", "4c", 0, 0, 0], ["Sn", "16l", 0.1632, 0.6632, 0.1504]], "relaxed_in": "r²SCAN", "starting_structure": "a calculated one from the Alexandria database"}, "values": {"mean_charges_e": {"Pt": -1.25, "Sn": 0.25}, "charges_of_unlike_sites_e": {"Sn1": 0.17, "Sn2": 0.27}, "mean_basin_volumes_Å3": {"Pt": 23.1, "Sn": 26.1}}, "ground_state": {"method": "r²SCAN", "program": "our DFT code", "energy_above_hull_meV_per_atom": 174, "magnetic_order": "none"}, "notes_on_the_results": {"notes": ["The remaining notes are on the crystal's structure and ground state.", "The crystal's relaxation began in space group C2/m with 12 atoms in the primitive cell, and ended within 0.03 Å of the higher symmetry of space group I4/mcm."]}, "run_times": {"this_property": ["Our DFT code, r²SCAN single point with Bader charges (12 atoms, 288 k-points): 37 s on 16 vCPUs (Intel Xeon)."]}}